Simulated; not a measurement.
{"formula": "NbCoAs", "space_group": "Pnma", "property": "surface energy and work function", "of": {"face": "(0 0 1)", "termination": "Co, with As at 0.39 Å beneath it as cut"}, "method": {"name": "r²SCAN on a slab", "program": "dft", "known_error": "In our r²SCAN tests on four faces of Fe and Ni, work functions were 0.25 to 1.0 eV too low, and Fe's mean surface energy matched measurement; other magnets' are untested."}, "notes": ["The slab was started in the crystal's magnetic order, and no other was tried at the face.", "The surface stress is rough: in our test on one face of a metal, it went from 0.8 to 1.9 N/m with the mesh and the thickness.", "The moments are sizes, for each element's outermost atoms, however deep those lie. Each is within a sphere whose radius is about 0.4 of its atom's shortest bond, so a change in that bond at the face changes the value by that alone.", "The slab is bare and stoichiometric. A learned potential (PET-OMat) chose its cut and starting positions, from which r²SCAN relaxed it. A reconstruction may have been missed, and no other thickness was tried.", "The remaining notes are on the crystal's structure and ground state.", "r²SCAN puts the magnetic metals Cr, Fe and Co too low in energy beside many of their compounds, so one that has been made can seem unstable, most of all where that element is among its competing phases.", "r²SCAN can give a metal moments that are too large, or that the real one lacks, and can choose the wrong order."], "values": {"surface_energy_J_per_m2": 2.0, "work_function_eV": 4.23, "tensile_surface_stress_averaged_over_directions_N_per_m": 2.9, "outer_atoms_move_out_from_slab_middle_A": {"Co": -0.13}, "moment_within_spheres_of_topmost_atoms_μB": {"Co": 1.66}, "their_moment_within_spheres_in_the_crystal_μB": {"Co": 0.84}}, "structure": {"cell": {"a": 6.302, "b": 3.715, "c": 7.139}, "sites": [["Nb", "4c", 0.02, 0.25, 0.1712], ["Co", "4c", 0.1462, 0.25, 0.5659], ["As", "4c", 0.28, 0.25, 0.8793]], "relaxed_in": "r²SCAN", "starting_structure": "a calculated one from the Materials Project", "slab": {"atoms": 24, "thickness_A": 14.3, "surface_cell": {"a": 3.71, "b": 6.3, "gamma": 90.0}}}, "ground_state": {"method": "r²SCAN", "program": "dft", "energy_above_hull_meV_per_atom": 32, "magnetic_order": "ferromagnetic"}, "notes_on_the_results": {"notes": ["The cut breaks 17.1 Co–As (2.33 Å), 17.1 Nb–Co (2.90 to 2.93 Å), 8.5 Co–Co (2.78 Å), 8.5 Nb–As (2.65 Å) and 8.5 Nb–Nb (3.08 Å) bonds per nm², for the two new faces together.", "Another cut of this face gives 2.07 J/m²."]}, "run_times": {"this_property": ["The learned potential PET-OMat, first guess at the structure, which DFT may not use (12 atoms): 9 s on 4 vCPUs (AMD EPYC).", "The learned potential PET-OMat, screening and relaxations of candidate slabs, 3 runs (at most 96 atoms): from 61 s (1 face) to 4.6 min (13 faces) on 16 vCPUs (AMD EPYC), summing to 6.7 min.", "r²SCAN relaxation in a fixed cell, 4 runs (spin-polarised, cell with vacuum, 6 steps): from 87 s (24 atoms, 60 k-points) to 5.0 min (48 atoms, 30 k-points) on 16 vCPUs (AMD EPYC), summing to 14 min.", "r²SCAN single point, 7 runs (spin-polarised): from 33 s (12 atoms, 1,350 k-points) to 5.7 min (60 atoms, 48 k-points, cell with vacuum) on 16 vCPUs (AMD EPYC), summing to 16 min.", "Together these used 9.6 vCPU-hours.", "These runs were for 4 cuts of its faces together."]}}